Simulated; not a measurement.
{"formula": "BaV2O5(SeO3)", "space_group": "Pnma", "property": "the band gap in LAK, TASK, mTASK or HLE17, semilocal stand-ins for a hybrid", "method": {"name": "a meta-GGA made for gaps, starting from the crystal as relaxed in r²SCAN", "program": "VASP 6.6.1", "settings": {"functional": "mTASK"}, "run_in": "mTASK", "in_general": "Each meta-GGA is self-consistent on the ground state's structure and magnetic order, without spin–orbit coupling. Against measured gaps, our mean signed errors for s–p semiconductors and for insulators over 4.5 eV were: TASK +0.1 and −0.5 eV, mTASK +0.4 and +0.5, LAK −0.2 and −2.4, HLE17 −0.3 and −1.7, and r²SCAN −0.6 and −2.5. All were low for oxides with empty d shells, and TASK averaged −0.7 in oxides and fluorides. VASP gives the levels, and our own scripts find the band edges. Any check in GPAW calls Libxc through a wrapper of our own for LAK and HLE17, and makes some of its PAW files afresh."}, "structure": {"cell": {"a": 14.051, "b": 5.366, "c": 9.02}, "sites": [["Ba", "4c", 0.0784, 0.25, 0.199], ["V", "4c", 0.2868, 0.25, 0.4404], ["V", "4c", 0.3391, 0.25, 0.0313], ["Se", "4c", 0.1021, 0.25, 0.7798], ["O", "4c", 0.2754, 0.25, 0.1878], ["O", "4c", 0.3043, 0.25, 0.614], ["O", "4c", 0.451, 0.25, 0.079], ["O", "4c", 0.4851, 0.25, 0.7373], ["O", "8d", 0.112, 0.0041, 0.9061], ["O", "8d", 0.1932, 0.0133, 0.4226]], "relaxed_in": "r²SCAN", "starting_structure": "a measured one from the Crystallography Open Database"}, "values": {"band_gap_in_mTASK_in_eV": 2.6, "excess_of_the_least_direct_gap_over_the_band_gap_in_mTASK_in_eV": 0.07}, "notes_on_the_results": {"notes": ["Band gap in mTASK, by VASP, on the structure that r²SCAN gave: 2.60 eV, indirect, from the zone-boundary point k = (0, 0.5, 0.5) to Γ. The least direct gap is 2.67 eV, at a point near k = (0, 0, 0.08). Here k is in the reciprocal axes of the conventional cell.", "Band gap in r²SCAN itself, by our DFT code in the ground state: 2.13 eV, indirect, from the zone-boundary point k = (0, 0.5, 0.5) to Γ."]}, "run_times": {"this_calculation": ["VASP, mTASK ground state and band-edge search (48 atoms, 16 k-points): 66 min on 16 vCPUs (AMD EPYC)."]}}